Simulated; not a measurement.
{"subject": "Segregation of S in place of Si to the coincidence interface of tetragonal MoSi2(110) with two sheets of graphene", "series": ["Guests in place of Si at the coincidence interface of tetragonal MoSi2(110) with two sheets of graphene, in which the guest changes", "S in place of Si at the interfaces of MoSi2 (C11b), in which the other material or the faces that meet changes"], "method": "Plane-wave PAW r²SCAN+rVV10, at a cutoff of 450 eV, with no spin–orbit coupling, zero-point energy or entropy. The periodic cell has 124 sites and one guest for every 0.71 nm² of the interface, 9.0 Å from its images. Its size is fixed, and its second interface, whose atoms are held, is 14.6 Å away across the MoSi2. The learned potential PET-MAD proposed forms at the interface from 101 starts. r²SCAN+rVV10 relaxed 16 of those forms, mostly the likeliest to be lowest. The perfect crystal, in a cell of 81 sites, was searched likewise. Throughout, the perfect crystal included, the guest replaces one Si atom. It may prefer another sort of site, which isn't compared here. A guest beside a vacancy wasn't tried, and a large one may lie lower there. Nor was it tried on the sites of the C or inside that, where it may lie lower. Relaxations ran to 0.015 eV/Å, looser than the program's default, on 6 k-points with a Gaussian smearing of 0.25 eV. Each energy is a single point on 36 k-points, at a smearing of 0.15 eV, with a search for lower electronic states, extrapolated to no smearing. In those the program solves a few k-points and interpolates to the rest, which isn't its default, and the search's trials take a coarser mesh. The other cells' meshes are about as dense. The other methods are such single points on r²SCAN+rVV10's lowest structures, scaled to their own volume of MoSi2: rev-vdW-DF2 (390 eV, lengths × 1.0065) and RPBE+D4 (390 eV, lengths × 0.9919). Neighbours are an element's atoms up to 1.25 times as far as its nearest. A segregation energy is a form's energy less that of the guest's lowest form in the perfect crystal, so a negative one means that the interface binds it. The perfect crystal's lowest form was also relaxed in r²SCAN in a cell of 432 sites. That changes its lowest energy by -0.15 eV in r²SCAN, -0.08 eV in RPBE and -0.09 eV in rev-vdW-DF2, and the segregation energies count from there. r²SCAN+rVV10 takes r²SCAN's change. RPBE+D4 takes RPBE's change. Whether the guest would dissolve or precipitate isn't tested.", "known_errors": "In our tests on 6 cases at interfaces, twice the area moved the lowest segregation energy by 0.04 eV on average (8% of the mean size, and at most 0.11 eV), and the change in the work of separation by 0.07 eV on average (8% of the mean size, and at most 0.18 eV). Harder searches on other potentials found a form over 0.05 eV lower, in the bulk or at the interface, in none of 20 random cases, and on the faces in 4 of 20. None of those tests had a compound wire or SiO2. In MoSi2 and WSi2 a defect's energy can converge slowly with the cell's size. So a weak binding's sign may differ at a lower coverage. ", "lab_check": "Too few measurements could be compared to pass or fail our segregation energies at interfaces. Against the only one, a loosely measured enthalpy at Al's interface with Al₂O₃, r²SCAN bound the guest too weakly, by 57% of the measured size.", "clean_interface": {"method": "r²SCAN+rVV10", "surface_cells_of_wire_and_partner": [4, 13], "angle_between_their_shortest_lattice_vectors_deg": 13.9, "wire_strain_percent": 0, "partner_principal_strains_percent": [2.1, 1.8], "wire_thickness_A": 14.6, "partner_thickness_A": 6.7, "wire_atoms_in_a_full_layer": 12, "wire_atoms_added_at_the_interface": 0, "wires_outer_layers": [{"atoms": 12, "spacing_from_the_partners_first_layer_A": 3.38}], "pairs_across_the_interface": {"Mo-C": {"shortest_A": 3.4}, "Si-C": {"shortest_A": 3.37}}, "work_of_separation_J_m2": 0.48, "work_of_parting_one_layer_within_the_wire_J_m2": 4.67, "found_by": "learned potentials' searches over translations and the number of the wire's formula units, with the lowest forms relaxed in r²SCAN+rVV10. The orientation and termination were chosen, and the interface was kept sharp."}, "doubts": ["Some of these results are doubtful; see the notes after them."], "in_the_perfect_crystal": [{"form": "in place of Si", "r²SCAN+rVV10": {"site_without_the_guest": {"neighbours": "9 Si at a mean 2.87 Å and 5 Mo at a mean 2.60 Å", "Voronoi_volume_A3": 13.3}, "guest_to_neighbours_A": {"Mo": [2.54, 2.54, 2.54, 2.54, 2.63], "Si": [2.62, 2.71, 2.71, 2.71, 2.71, 3.22, 3.22, 3.22, 3.22]}, "guest_Voronoi_volume_A3": 13.5, "largest_move_of_the_host_A": 0.09, "guest_Bader_charge_e": -0.89}}], "at_the_interface": [{"form": "in place of Si, 0.8 Å from the plane", "such_places_per_nm2": 1.42, "r²SCAN+rVV10": {"site_without_the_guest": {"neighbours": "4 Si at a mean 2.61 Å, 4 Mo at a mean 2.60 Å and 7 C at a mean 3.80 Å", "Voronoi_volume_A3": 16.2}, "guest_off_that_site_A": 1.34, "guest_to_neighbours_A": {"Si": [2.1], "Mo": [2.45, 2.46]}, "guest_Voronoi_volume_A3": 18.6, "largest_move_of_the_host_A": 0.29, "guest_Bader_charge_e": -1.18, "segregation_energy_eV": -1.87}}, {"form": "in place of Si, 0.8 Å from the plane", "such_places_per_nm2": 1.42, "r²SCAN+rVV10": {"site_without_the_guest": {"neighbours": "6 Si at a mean 2.79 Å, 4 Mo at a mean 2.60 Å and 8 C at a mean 3.82 Å", "Voronoi_volume_A3": 16.2}, "guest_off_that_site_A": 1.33, "guest_to_neighbours_A": {"Si": [2.1], "Mo": [2.45, 2.46], "C": [2.74, 3.04, 3.05, 3.1]}, "guest_Voronoi_volume_A3": 18.9, "largest_move_of_the_host_A": 0.29, "guest_Bader_charge_e": -1.18, "segregation_energy_eV": -1.87}}, {"form": "in place of Si, 0.8 Å from the plane", "such_places_per_nm2": 1.42, "r²SCAN+rVV10": {"site_without_the_guest": {"neighbours": "4 Si at a mean 2.60 Å, 4 Mo at a mean 2.60 Å and 8 C at a mean 3.85 Å", "Voronoi_volume_A3": 16.2}, "guest_off_that_site_A": 1.31, "guest_to_neighbours_A": {"Si": [2.1], "Mo": [2.44, 2.47], "C": [2.82, 2.83, 3.22, 3.26, 3.33, 3.35]}, "guest_Voronoi_volume_A3": 18.8, "largest_move_of_the_host_A": 0.27, "guest_Bader_charge_e": -1.17, "segregation_energy_eV": -1.86}}, {"form": "in place of Si, 0.8 Å from the plane", "such_places_per_nm2": 1.42, "r²SCAN+rVV10": {"site_without_the_guest": {"neighbours": "4 Si at a mean 2.61 Å, 4 Mo at a mean 2.60 Å and 8 C at a mean 3.82 Å", "Voronoi_volume_A3": 16.2}, "guest_off_that_site_A": 1.35, "guest_to_neighbours_A": {"Si": [2.1], "Mo": [2.45, 2.47], "C": [2.89, 2.93, 3.07, 3.14, 3.27, 3.31, 3.58]}, "guest_Voronoi_volume_A3": 18.8, "largest_move_of_the_host_A": 0.29, "guest_Bader_charge_e": -1.19, "segregation_energy_eV": -1.86}}, {"form": "in place of Si, 0.8 Å from the plane (the roomiest site)", "such_places_per_nm2": 1.42, "r²SCAN+rVV10": {"site_without_the_guest": {"neighbours": "4 Si at a mean 2.60 Å and 4 Mo at a mean 2.60 Å", "Voronoi_volume_A3": 16.2}, "guest_off_that_site_A": 1.33, "guest_to_neighbours_A": {"Si": [2.1], "Mo": [2.44, 2.46], "C": [2.8, 2.9, 3.12, 3.29, 3.32, 3.49]}, "guest_Voronoi_volume_A3": 18.9, "largest_move_of_the_host_A": 0.26, "guest_Bader_charge_e": -1.18, "segregation_energy_eV": -1.85}}, {"form": "in place of Si, 0.8 Å from the plane", "such_places_per_nm2": 1.42, "r²SCAN+rVV10": {"site_without_the_guest": {"neighbours": "5 Si at a mean 2.72 Å, 4 Mo at a mean 2.60 Å and 9 C at a mean 3.88 Å", "Voronoi_volume_A3": 16.2}, "guest_off_that_site_A": 1.33, "guest_to_neighbours_A": {"Si": [2.1], "Mo": [2.44, 2.46], "C": [2.83, 2.99, 2.99, 3.3, 3.3, 3.42, 3.45]}, "guest_Voronoi_volume_A3": 18.8, "largest_move_of_the_host_A": 0.29, "guest_Bader_charge_e": -1.18, "segregation_energy_eV": -1.85}}, {"form": "in place of Si, 3.9 Å from the plane (the tightest site)", "such_places_per_nm2": 1.42, "r²SCAN+rVV10": {"site_without_the_guest": {"neighbours": "5 Mo at a mean 2.59 Å and 7 Si at a mean 2.77 Å", "Voronoi_volume_A3": 13.2}, "guest_to_neighbours_A": {"Mo": [2.37, 2.54, 2.54, 2.54, 2.65], "Si": [2.61, 2.71, 2.71, 2.73, 2.78, 3.22, 3.22, 3.23, 3.23]}, "guest_Voronoi_volume_A3": 13.4, "largest_move_of_the_host_A": 0.14, "guest_Bader_charge_e": -0.9, "segregation_energy_eV": -0.43}}], "lowest_form": {"segregation_energy_eV": {"r²SCAN+rVV10": -1.87, "rev-vdW-DF2": -1.69, "RPBE+D4": -1.41}, "agreement": "The methods agree on the sign. In r²SCAN+rVV10, rev-vdW-DF2 and RPBE+D4 the interface binds the guest. They span 0.46 eV, or 25% of the largest."}, "cohesion": {"method": "The cell is parted between its two materials by 13 Å of vacuum, with a dipole correction, and relaxed. The change in the work of separation is the guest's energy on the faces less that in its lowest form at the interface (Rice and Wang's measure), so a positive one strengthens it and a negative one embrittles it. This is ideal brittle parting, with no plasticity, and it matters only as far as the guest gathers there. r²SCAN+rVV10 relaxed 2 of the potential's forms on the faces. The two materials stay joined at the cell's second interface.", "lab_check": "This sort missed its lab check, of the sign of a guest's effect on adhesion. With the guest in the lowest form that counted on either face, r²SCAN (in some cases r²SCAN+rVV10) had the right sign in 12 of 13 cases where it lowers a measured adhesion, and in 6 of 11 where it raises one (3 of 11 before we found values on oxides' faces unsound, and stopped counting them). With the guest kept on the wire's face those were 9 of 13 and 9 of 11. Most of the measurements are loose, and a bare face can be far more reactive than a real one.", "doubts": ["Some of these results are doubtful; see the notes after them."], "with_the_guest_on_the_face_of_the_wire": {"form": "1.2 Å beyond the outermost plane of the face of MoSi2, with one Si site left empty 1.7 Å away", "r²SCAN+rVV10": {"site_without_the_guest": {"neighbours": "4 Si at a mean 2.60 Å and 4 Mo at a mean 2.60 Å"}, "guest_off_that_site_A": 1.7, "guest_to_neighbours_A": {"Si": [2.11], "Mo": [2.56, 2.59]}, "largest_move_of_the_host_A": 0.26, "guest_Bader_charge_e": -1.2, "change_in_work_function_eV": 0.32, "segregation_energy_eV": -2.56}, "change_in_work_of_separation_eV_per_guest": {"r²SCAN+rVV10": -0.69, "rev-vdW-DF2": -0.58, "RPBE+D4": -0.67}, "at_this_coverage": {"r²SCAN+rVV10": {"J_m2": -0.16, "percent_of_the_clean_work": -32.6}}, "agreement": "The methods agree on the sign. In r²SCAN+rVV10, rev-vdW-DF2 and RPBE+D4 it lowers the work of this parting, which may not be the easiest. They span 0.11 eV, or 16% of the largest."}, "with_the_guest_on_the_face_of_the_other_material": "No form there counted, so there's no value, though that parting may be the easier one.", "notes_on_the_results": {"doubts": ["In RPBE+D4, on the faces, the program questioned a state or an energy (dispersion_reference_change)."]}}, "structure": {"about": "The lowest form at the interface, relaxed in r²SCAN+rVV10, in Å, from the guest outwards. The interface is normal to z.", "cell": [[9.019, 0.0, 0.0], [4.488, 7.823, 0.0], [0.143, -0.216, 21.327]], "atoms": "S 0.00 0.00 0.00; Si -0.05 1.87 -0.95; Mo -2.23 0.31 -0.96; Mo 2.25 0.26 -0.97; C 1.15 -0.43 2.71; C 0.80 0.98 2.71; C 0.11 -1.43 2.68; C -0.59 1.38 2.69; C -1.27 -1.03 2.68; C -1.63 0.38 2.68; Si 1.14 -0.37 -3.09; Si -2.19 -2.32 -0.95; Si 2.30 -2.35 -0.89; Si -1.12 0.91 -3.11; C 2.54 -0.83 2.65; C 1.84 1.98 2.65; Si 2.23 2.93 -0.87; Mo -1.14 -1.68 -3.20; Mo 0.03 -3.69 -0.92; Si -2.29 2.93 -0.88; C 0.47 -2.83 2.61; C -0.94 2.78 2.64; Mo 1.13 2.26 -3.15; C -2.31 -2.03 2.62; C -3.01 0.78 2.63; Si 1.11 -2.95 -3.07; C 3.58 0.17 2.62; C 3.23 1.58 2.62; C 2.89 -2.23 2.62; C 1.49 3.39 2.62; C 1.86 -3.24 2.61; C 0.10 3.79 2.61; Si -3.36 -0.35 -3.13; C -0.57 -3.84 2.58; Si 3.37 0.94 -3.12; Si -4.51 -0.97 -0.95; C -2.33 3.18 2.62; C -1.96 -3.44 2.61; C -3.70 -1.63 2.61; C -4.05 -0.23 2.61; Si 4.51 1.59 -0.92; Si -1.13 3.58 -3.13; Mo 3.40 -1.66 -3.17; Si -3.37 -2.96 -3.13; Si 0.00 -1.02 -5.39; Si 0.01 1.60 -5.37; C 4.27 2.58 2.59; Mo -4.47 -3.54 -0.98; Si 3.39 3.56 -3.10; Mo 2.25 0.29 -5.39; C -0.25 0.09 5.84; Mo -2.25 0.30 -5.40; C 1.14 -0.31 5.84; C -4.74 -2.63 2.60; C -0.60 1.49 5.84; C -1.28 -0.91 5.86; Si -2.23 -2.31 -5.36; C 1.49 -1.71 5.85; Si 2.27 -2.32 -5.37; C 2.18 0.69 5.85; C -0.93 -2.31 5.87; C 0.44 2.50 5.85; C -2.67 -0.51 5.85; C -1.99 1.90 5.84; C 0.46 -2.72 5.85; C 1.83 2.10 5.87; Mo 0.02 -3.63 -5.39; Si -2.26 2.89 -5.38; Si 2.25 2.90 -5.39; C 5.65 2.18 2.62; C -3.02 0.89 5.84; Mo 5.64 2.25 -3.15; C 3.57 0.30 5.85; C 2.88 -2.11 5.86; C -1.97 -3.32 5.85; C -3.71 -1.51 5.85; Si -4.50 -1.01 -5.39; C -2.33 3.30 5.83; C 3.92 -1.11 5.87; Si 4.52 1.60 -5.38; C 2.87 3.10 5.85; C -3.36 -2.92 5.84; C 4.61 1.30 5.85; C 4.26 2.70 5.84; Si 1.14 -0.36 -7.63; Si -1.12 0.94 -7.63; Mo -1.11 -1.67 -7.64; Mo -4.49 -3.62 -5.40; Mo 1.13 2.25 -7.64; Si 1.14 -2.97 -7.63; C -4.40 -3.92 5.83; Si -3.36 -0.36 -7.63; Si 3.38 0.94 -7.63; Si -1.12 3.55 -7.63; Mo 3.40 -1.66 -7.64; C 5.30 3.71 5.83; Si -3.37 -2.97 -7.63; C -5.78 -3.52 5.84; Si 3.39 3.55 -7.63; Si -1.00 0.70 9.21; Si 1.31 -0.56 9.20; Mo -0.97 -1.89 9.26; Mo 1.28 2.03 9.26; Mo 5.64 2.24 -7.64; Si -3.20 -0.57 9.21; Si 1.26 -3.21 9.22; Si -0.95 3.35 9.22; Si 3.50 0.71 9.21; Si 0.00 -1.03 -9.90; Mo -3.23 2.02 9.27; Si 0.02 1.60 -9.90; Mo 3.53 -1.88 9.26; Mo -2.24 0.29 -9.87; Mo 2.26 0.29 -9.87; Si -3.25 -3.20 9.20; Si -2.22 -2.31 -9.91; Si 2.28 -2.31 -9.90; Si 3.56 3.35 9.21; Mo 0.02 -3.62 -9.87; Si 2.24 2.89 -9.90; Si -2.27 2.89 -9.90; Si -4.51 -1.03 -9.90; Si 4.53 1.60 -9.90; Mo -4.49 -3.62 -9.87"}, "notes_on_the_results": {"doubts": ["In RPBE+D4, at the interface, the program questioned a state or an energy (dispersion_reference_change)."]}, "run_times": ["r²SCAN+rVV10 stresses of the perfect crystal, for its lattice, in the DFT code (3 atoms): 45 s on 16 vCPUs (AMD EPYC).", "relaxations with the learned potential PET-MAD, which propose the guest's sites, 3 runs (81 to 124 atoms): 34 to 192 s each on 16 vCPUs (Intel Xeon).", "r²SCAN+rVV10 relaxation, 25 runs (81 to 124 atoms): 80 to 1,417 s each on 8 vCPUs (AMD EPYC, Intel Xeon).", "r²SCAN+rVV10 single point, with a search for lower electronic states, in the DFT code, 10 runs (81 to 124 atoms): 321 to 1,405 s each on 8 vCPUs (AMD EPYC, Intel Xeon).", "rev-vdW-DF2 stresses of the perfect crystal, for its lattice, in the DFT code (3 atoms): 36 s on 16 vCPUs (Intel Xeon).", "rev-vdW-DF2 single point, with a search for lower electronic states, in the DFT code, 8 runs (81 to 124 atoms): 99 to 1,332 s each on 8 vCPUs (AMD EPYC, Intel Xeon).", "RPBE+D4 stresses of the perfect crystal, for its lattice, in the DFT code (3 atoms): 41 s on 16 vCPUs (AMD EPYC).", "RPBE+D4 single point, with a search for lower electronic states, in the DFT code, 6 runs (81 to 124 atoms): 183 to 525 s each on 8 vCPUs (AMD EPYC, Intel Xeon).", "r²SCAN+rVV10 single point, with a search for lower electronic states, in the DFT code (124 atoms): 36 s on one H200.", "r²SCAN+rVV10 single point, with a search for lower electronic states, in the DFT code, 2 runs (124 atoms): 41 to 44 s each on one H100.", "r²SCAN relaxation (81 atoms): 43 s on 8 vCPUs (AMD EPYC).", "r²SCAN single point, with a search for lower electronic states, in the DFT code, 2 runs (81 atoms): 231 to 243 s each on 8 vCPUs (AMD EPYC).", "PBEsol stresses of the perfect crystal, for its lattice, in the DFT code (3 atoms): 20 s on 16 vCPUs (AMD EPYC).", "PBEsol single point, with a search for lower electronic states, in the DFT code, 2 runs (81 atoms): 78 to 103 s each on 8 vCPUs (AMD EPYC).", "RPBE stresses of the perfect crystal, for its lattice, in the DFT code (3 atoms): 19 s on 16 vCPUs (AMD EPYC).", "RPBE single point, with a search for lower electronic states, in the DFT code, 2 runs (81 atoms): 99 to 108 s each on 8 vCPUs (AMD EPYC).", "r²SCAN relaxation (432 atoms): 24 s on one H100.", "r²SCAN single point, with a search for lower electronic states, in the DFT code, 2 runs (432 atoms): 57 to 69 s each on one H100.", "PBEsol single point, with a search for lower electronic states, in the DFT code, 2 runs (432 atoms): 21 to 35 s each on one H100.", "RPBE single point, with a search for lower electronic states, in the DFT code, 2 runs (432 atoms): 19 to 32 s each on one H100.", "rev-vdW-DF2 single point, with a search for lower electronic states, in the DFT code, 2 runs (432 atoms): 23 to 34 s each on one H100."]}